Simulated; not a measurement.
{"formula": "Ba6BiSb2As", "space_group": "P2_1/c", "property": "Mössbauer parameters", "of": {"nucleus": "121Sb"}, "method": {"name": "r²SCAN+rVV10", "program": "dft", "known_error": "In our tests its isomer shifts missed 16 measured ones by 0.5 mm/s on average, and its quadrupole couplings missed 83 measured ones of various elements, three of them Sb's, by 10% in the median."}, "notes": ["The parameters are for atoms at rest. Velocities are for the γ ray of 37.13 keV. The coupling is eQVzz, for the ground level's tabulated quadrupole moment Q of −543 mb (Stone, IAEA, INDC(NDS)-0833, 2021).", "The isomer shift is against InSb, from the density at the nucleus by a straight line that is fitted to the measured shifts of 16 sites. In our tests that line put InSb itself at +0.47 mm/s, and not at zero. How well it ranks similar crystals hasn't been tested.", "Spin–orbit coupling is left out, which can move the gradients at and beside Bi and Sb. In our tests it moved some heavy elements' by next to nothing, and Bi's in Bi₂Se₃ by over half.", "The remaining notes are on the crystal's structure and ground state.", "Without spin–orbit coupling, the gap in r²SCAN+rVV10 of a compound of Pb, Bi or Po can be far wider than the real one, as it is in PbTe and Bi₂Te₃.", "With spin–orbit coupling a gap in r²SCAN+rVV10 is usually too narrow, so it needn't be nearer the real one than the gap without."], "structure": {"cell": {"a": 8.479, "b": 9.132, "c": 14.574, "beta": 125.24}, "sites": [["Ba", "4e", 0.1235, 0.1783, 0.4311], ["Ba", "4e", 0.2503, 0.6949, 0.4245], ["Ba", "4e", 0.4116, 0.0799, 0.2588], ["Bi", "2a", 0, 0, 0], ["Sb", "4e", 0.2195, 0.0818, 0.748], ["As", "2d", 0.5, 0, 0.5]], "relaxed_in": "r²SCAN+rVV10", "starting_structure": "a calculated one from the Alexandria database"}, "values": {"sites": {"Sb": {"isomer_shift_mm_per_s": 0.85, "quadrupole_coupling_mm_per_s": 3.0, "Vzz_1e21_V_per_m2": -6.83, "asymmetry": 0.61, "Vzz_axis": "towards a neighbouring Ba"}}}, "ground_state": {"method": "r²SCAN+rVV10", "program": "dft", "energy_above_hull_meV_per_atom": 78, "magnetic_order": "none"}, "notes_on_the_results": {"notes": ["By Löwdin's projections, Sb's valence shell holds 1.58 s and 4.04 p electrons, of which the p orbital along the axis of Vzz holds 1.35 electrons, and the two across it 1.35 each on average. These counts move charge from anions to cations, so they compare only between sites with like neighbours, and to about 0.03 electron. In our tests an imbalance of under 0.2 electron followed the gradient poorly. In a few test crystals an s electron was worth about −19 mm/s of shift, and a p electron +1."]}, "run_times": {"this_property": ["r²SCAN+rVV10 single point with electric field gradients (20 atoms, 54 k-points): 26 s on 16 vCPUs (AMD EPYC).", "r²SCAN+rVV10 single point (20 atoms, 54 k-points): 35 s on 16 vCPUs (AMD EPYC).", "Together these used 16 vCPU-minutes."]}}